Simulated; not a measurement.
{"material": "amorphous SiO₂/largely crystalline HfO₂ with an oxide layer of 50% B and 50% V", "family": "dipole layers between amorphous silica and largely crystalline hafnia", "design": {"dopant": "B", "codopant": "V", "share": 50}, "added_cations_1e14_per_cm2": {"B": 3.63, "V": 3.63}, "method": "Learned potentials made this structure. NEP89 quenched the two films, and PET-MAD relaxed them, and then, with every mass set to 25 u, melted the middle of the stack at 5000 K, held it at 3200 K for 4.5 ps, cooled it to 1400 K in 9 ps and then to 100 K, and relaxed it. r²SCAN at 500 eV (PAW, Γ point, dipole correction) then relaxed it for up to 12 steps, towards 0.12 eV/Å. Atoms tagged 0 stayed where the potentials put them, and those tagged 2 moved as one body. The undoped stacks' and crystalline oxides' values were calculated beforehand in the DFT code, with the same PAW files. A threshold shift is the vacuum step of a blank, which is the same stack with a layer of HfO₂, less this stack's.", "check_against_measurements": "This method missed its check: for six elements, differences between mean shifts were 0.32 V off, where 0.25 was allowed and predicting no change gives 0.44. That supports a large change's direction, and not its size. The other quantities are unchecked. No measured shift was compared for B. No measured shift was compared for V.", "limits": "There is no silicon channel, gate metal or fixed charge, and the layer was put at the interface by hand. The potentials have no explicit long-range electrostatics. PET-MAD's energies favour large dipoles more than r²SCAN's do, so it probably exaggerates differences between layers. The slab's free faces can set its gap. The melt's height is fixed by an assumed volume for each oxide, which the added thickness mostly repeats.", "note": "This is one small glass. Its step scatters from glass to glass by 0.6 to 1.2 V, depending on the layer, so only the mean of many is a prediction. A state's shares are as the DFT code divides it among the atoms, and another division would give other shares.", "zero_of_the_shifts": "The blank only adds HfO₂ to HfO₂, which should shift nothing, yet its vacuum step lies 0.26 ± 0.05 V from that of the stack with no layer, for an unknown cause. So the zero of these shifts is unsure by about that much, and those from the blank were mostly more negative than the measured ones. This layer's mean shift is negative from the blank and positive from the stack with no layer, so the calculation doesn't show which way it moves a threshold.", "threshold_shift_of_all_cells_V": {"mean": -0.164, "standard_error": 0.074, "cells": 119, "mean_from_the_stack_with_no_layer": 0.111}, "r2SCAN": {"vacuum_step_hafnia_less_silica_eV": -0.956, "slab_gap_eV": 2.067, "highest_filled_state_shares": {"Si": 0.0, "O": 0.95, "Hf": 0.04, "B": 0.0, "V": 0.0}, "lowest_empty_state_shares": {"Si": 0.02, "O": 0.27, "Hf": 0.01, "B": 0.0, "V": 0.71}, "threshold_shift_V": -1.349, "largest_force_left_eV_per_angstrom": 0.699, "dopants": {"B": {"effective_coordination_number": 2.96, "oxygen_bond_angstrom": 1.365, "share_of_its_oxygens_on_Si": 0.17, "share_of_its_oxygens_on_Hf": 0.67}, "V": {"effective_coordination_number": 3.87, "oxygen_bond_angstrom": 1.716, "share_of_its_oxygens_on_Si": 0.47, "share_of_its_oxygens_on_Hf": 0.29}}, "Si_O_Si_bridges": 37, "oxygens_on_one_Si": 22, "O_O_bonds": 0}, "structure_from_the_learned_potentials": {"cell_angstrom": [10.5, 10.5, 29.0], "elements": "Si O Si Si Si O O Si O O Si O O O O O Si O Si O O O O Si O Si Si O O O O Si O O O Si Si Si O O O Si Si Si Si O Si O O O O O O Si O O Si O O O O O O O O O Si O O Si O O Hf Hf O O O O Hf O Hf O O O O O O O Hf O O O O Hf Hf O O O Hf Hf O O Hf Hf O O O Hf O O O O O O O Hf Hf O Hf O O O O O O O O Hf O Hf O Hf Hf O O Hf O Hf O Hf O Hf Hf O O O O O O B O O O V O O O O O B V O B O B V O V", "tags": "000101000001100001110101011000110100001110110110101011000011010011101011212221211122111211212222122122212211221122212211112211121211211221221111111111111111111111111111", "positions_angstrom": [[4.517, 4.554, 6.04], [3.075, 4.313, 6.734], [4.161, 9.939, 6.057], [5.526, 5.963, 16.986], [8.043, 7.101, 6.123], [4.305, 0.466, 10.092], [4.951, 3.144, 5.384], [3.866, 0.668, 8.538], [1.1, 3.578, 8.4], [8.564, 9.489, 8.489], [5.426, 1.963, 6.401], [6.46, 9.468, 10.326], [0.912, 1.162, 13.997], [9.339, 2.092, 8.129], [1.422, 2.11, 6.293], [8.844, 5.83, 5.526], [1.598, 0.598, 6.874], [5.069, 7.126, 18.03], [5.26, 10.217, 11.191], [6.674, 6.463, 11.786], [9.036, 8.365, 6.185], [5.946, 4.004, 11.213], [6.899, 2.22, 6.966], [8.205, 5.524, 16.419], [2.257, 0.732, 8.352], [5.609, 5.571, 10.971], [8.065, 9.32, 10.02], [7.51, 6.721, 7.621], [4.508, 1.939, 7.755], [8.569, 0.456, 6.232], [4.034, 8.613, 16.049], [8.238, 6.841, 11.781], [5.689, 4.797, 7.147], [2.129, 3.124, 15.086], [2.621, 10.382, 5.838], [6.006, 6.187, 7.919], [9.541, 4.578, 6.242], [8.461, 1.982, 6.747], [4.039, 5.805, 11.387], [5.759, 6.042, 9.458], [8.556, 7.861, 10.547], [9.264, 9.726, 7.022], [1.448, 2.646, 13.682], [1.138, 3.441, 16.383], [1.624, 3.633, 6.847], [4.554, 9.333, 12.314], [1.211, 10.212, 14.721], [5.227, 0.574, 5.586], [6.896, 6.487, 16.309], [0.638, 4.596, 5.983], [0.055, 3.601, 13.102], [5.017, 7.252, 7.199], [0.31, 9.22, 13.853], [3.944, 5.679, 14.374], [9.304, 4.631, 7.876], [4.519, 5.859, 5.049], [5.155, 7.275, 5.572], [0.322, 10.137, 7.066], [8.692, 0.093, 10.892], [3.304, 3.635, 10.138], [6.736, 7.377, 5.188], [8.132, 2.314, 13.046], [4.384, 8.617, 5.151], [4.37, 9.854, 7.697], [9.186, 5.484, 11.757], [9.898, 3.456, 10.376], [10.372, 4.419, 11.591], [8.979, 3.137, 5.725], [2.346, 5.804, 14.564], [10.008, 3.449, 8.761], [1.324, 5.069, 11.342], [4.32, 4.393, 13.447], [3.758, 2.951, 22.43], [1.952, 6.569, 19.856], [9.002, 1.54, 21.945], [3.76, 1.579, 23.905], [2.011, 4.069, 22.128], [0.8, 7.145, 15.71], [0.26, 2.954, 22.426], [6.106, 1.006, 11.968], [5.246, 6.193, 19.944], [1.519, 2.656, 17.702], [5.507, 1.54, 21.944], [3.756, 6.838, 23.876], [2.772, 9.858, 14.275], [7.334, 5.601, 19.883], [7.206, 8.135, 20.198], [2.013, 9.326, 22.116], [3.801, 8.876, 18.088], [4.833, 0.696, 16.481], [7.259, 4.399, 23.949], [2.513, 10.344, 18.767], [3.755, 4.396, 23.951], [0.262, 8.209, 22.397], [5.507, 5.547, 23.514], [9.007, 4.066, 22.134], [8.031, 10.168, 13.489], [3.765, 9.635, 23.935], [9.012, 0.284, 23.522], [9.742, 7.826, 14.668], [5.507, 4.067, 22.139], [0.261, 4.399, 23.943], [7.262, 8.205, 22.401], [0.669, 9.437, 18.312], [0.258, 6.839, 23.868], [5.504, 6.794, 21.922], [3.762, 2.53, 20.445], [7.687, 3.855, 18.682], [5.516, 9.323, 22.12], [2.011, 6.798, 21.918], [3.524, 5.307, 19.832], [3.995, 2.235, 18.214], [7.256, 1.581, 23.906], [0.263, 9.636, 23.935], [0.261, 1.58, 23.896], [9.144, 6.741, 19.713], [3.763, 8.206, 22.398], [7.256, 6.839, 23.877], [8.816, 3.679, 14.484], [5.132, 10.13, 19.213], [7.724, 3.948, 16.383], [9.138, 2.593, 18.811], [9.003, 6.795, 21.919], [7.265, 9.636, 23.94], [6.864, 3.04, 20.323], [3.888, 7.88, 20.143], [0.33, 8.165, 20.169], [2.01, 5.547, 23.507], [0.228, 5.609, 19.787], [7.256, 2.953, 22.432], [7.407, 0.407, 20.036], [5.483, 1.72, 19.77], [9.008, 5.547, 23.509], [0.507, 2.665, 20.243], [0.07, 0.675, 19.116], [5.514, 0.285, 23.524], [2.015, 1.542, 21.943], [5.154, 2.73, 16.791], [9.011, 9.324, 22.117], [2.014, 0.285, 23.521], [5.613, 1.976, 14.759], [2.206, 1.815, 19.355], [5.949, 3.164, 12.994], [5.7, 4.692, 18.004], [2.451, 2.848, 12.457], [9.293, 8.38, 18.18], [0.93, 10.036, 16.334], [7.036, 4.401, 13.923], [4.499, 7.157, 13.958], [1.501, 6.016, 15.656], [2.074, 7.839, 18.19], [8.594, 7.523, 13.153], [8.84, 5.623, 17.892], [6.79, 9.594, 19.346], [9.163, 5.672, 15.123], [10.185, 3.063, 15.782], [1.346, 5.044, 16.622], [7.239, 9.456, 17.664], [4.544, 5.278, 15.885], [8.381, 8.832, 17.231], [4.234, 8.92, 14.302], [5.568, 10.04, 14.533], [10.131, 1.97, 19.432], [8.587, 8.733, 15.932], [5.339, 0.684, 15.244], [2.968, 4.365, 11.476], [6.554, 2.185, 17.99], [7.879, 0.716, 12.339]]}, "structure_after_r2SCAN": {"cell_angstrom": [10.5, 10.5, 29.0], "elements": "Si O Si Si Si O O Si O O Si O O O O O Si O Si O O O O Si O Si Si O O O O Si O O O Si Si Si O O O Si Si Si Si O Si O O O O O O Si O O Si O O O O O O O O O Si O O Si O O Hf Hf O O O O Hf O Hf O O O O O O O Hf O O O O Hf Hf O O O Hf Hf O O Hf Hf O O O Hf O O O O O O O Hf Hf O Hf O O O O O O O O Hf O Hf O Hf Hf O O Hf O Hf O Hf O Hf Hf O O O O O O B O O O V O O O O O B V O B O B V O V", "tags": "000101000001100001110101011000110100001110110110101011000011010011101011212221211122111211212222122122212211221122212211112211121211211221221111111111111111111111111111", "positions_angstrom": [[4.517, 4.554, 6.04], [3.075, 4.313, 6.734], [4.161, 9.939, 6.057], [5.695, 6.664, 16.81], [8.043, 7.101, 6.123], [4.325, 0.6, 10.084], [4.951, 3.144, 5.384], [3.866, 0.668, 8.538], [1.1, 3.578, 8.4], [8.564, 9.489, 8.489], [5.426, 1.963, 6.401], [6.454, 9.59, 10.241], [1.372, 1.578, 13.815], [9.339, 2.092, 8.129], [1.422, 2.11, 6.293], [8.844, 5.83, 5.526], [1.598, 0.598, 6.874], [5.518, 7.904, 17.849], [5.346, 10.398, 11.145], [6.693, 6.496, 11.788], [9.036, 8.365, 6.185], [5.846, 4.036, 11.268], [6.899, 2.22, 6.966], [8.361, 6.1, 16.124], [2.257, 0.732, 8.352], [5.63, 5.609, 10.986], [8.048, 9.363, 10.006], [7.51, 6.721, 7.621], [4.508, 1.939, 7.755], [8.569, 0.456, 6.232], [4.205, 8.924, 15.856], [8.237, 6.921, 11.662], [5.689, 4.797, 7.147], [2.333, 3.618, 14.952], [2.621, 10.382, 5.838], [6.006, 6.187, 7.919], [9.541, 4.578, 6.242], [8.461, 1.982, 6.747], [4.059, 5.909, 11.416], [5.763, 6.026, 9.46], [8.459, 7.838, 10.356], [9.264, 9.726, 7.022], [1.713, 3.101, 13.556], [1.347, 3.993, 16.235], [1.624, 3.633, 6.847], [4.627, 9.527, 12.254], [1.314, 10.639, 14.615], [5.227, 0.574, 5.586], [6.959, 6.882, 15.848], [0.638, 4.596, 5.983], [0.252, 3.898, 12.973], [5.017, 7.252, 7.199], [0.023, 10.003, 13.868], [4.156, 6.045, 14.336], [9.304, 4.631, 7.876], [4.519, 5.859, 5.049], [5.155, 7.275, 5.572], [0.322, 10.137, 7.066], [8.69, 0.029, 10.992], [3.374, 3.953, 9.758], [6.736, 7.377, 5.188], [8.343, 2.302, 13.24], [4.384, 8.617, 5.151], [4.37, 9.854, 7.697], [9.202, 5.594, 11.658], [9.886, 3.481, 10.374], [10.403, 4.58, 11.449], [8.979, 3.137, 5.725], [2.553, 6.132, 14.213], [10.008, 3.449, 8.761], [1.265, 5.272, 10.953], [4.727, 4.65, 13.81], [4.142, 3.768, 22.243], [2.352, 7.378, 19.667], [9.386, 2.357, 21.758], [4.144, 2.396, 23.718], [2.395, 4.886, 21.941], [1.011, 7.64, 15.086], [0.644, 3.772, 22.239], [6.237, 1.151, 11.927], [5.64, 7.013, 19.786], [1.867, 3.42, 17.601], [5.891, 2.358, 21.757], [4.14, 7.656, 23.689], [2.666, 9.848, 14.067], [7.706, 6.342, 19.739], [7.602, 8.923, 19.99], [2.398, 10.143, 21.929], [4.201, 9.692, 17.843], [4.949, 0.749, 16.644], [7.643, 5.216, 23.762], [2.872, 11.085, 18.68], [4.139, 5.214, 23.764], [0.646, 9.026, 22.21], [5.891, 6.364, 23.327], [9.391, 4.883, 21.947], [7.891, 10.198, 13.572], [4.149, 10.452, 23.748], [9.396, 1.102, 23.335], [9.801, 8.26, 14.366], [5.891, 4.884, 21.952], [0.645, 5.216, 23.756], [7.646, 9.023, 22.214], [1.041, 10.166, 18.265], [0.642, 7.656, 23.681], [5.888, 7.611, 21.735], [4.153, 3.312, 20.234], [8.015, 4.574, 18.507], [5.9, 10.141, 21.932], [2.395, 7.616, 21.731], [3.932, 6.11, 19.646], [4.317, 2.88, 17.986], [7.64, 2.398, 23.719], [0.647, 10.454, 23.748], [0.645, 2.397, 23.709], [9.485, 7.462, 19.513], [4.147, 9.024, 22.211], [7.64, 7.656, 23.69], [9.04, 3.959, 14.427], [5.598, 10.826, 19.079], [7.954, 4.488, 16.229], [9.51, 3.382, 18.646], [9.387, 7.612, 21.732], [7.65, 10.453, 23.753], [7.205, 3.784, 20.143], [4.259, 8.661, 19.98], [0.733, 8.956, 20.024], [2.394, 6.364, 23.32], [0.604, 6.418, 19.488], [7.64, 3.77, 22.245], [7.83, 1.193, 19.867], [5.848, 2.419, 19.62], [9.392, 6.364, 23.322], [0.868, 3.471, 20.083], [0.433, 1.459, 19.001], [5.898, 1.102, 23.336], [2.399, 2.36, 21.756], [5.47, 3.585, 16.702], [9.395, 10.141, 21.93], [2.398, 1.102, 23.334], [5.636, 2.328, 15.008], [2.564, 2.552, 19.252], [6.045, 3.295, 13.083], [6.009, 5.404, 17.833], [2.722, 3.336, 12.312], [9.699, 9.062, 18.05], [1.173, 10.619, 16.232], [7.307, 4.535, 13.695], [4.773, 7.451, 13.811], [1.646, 6.475, 15.207], [2.444, 8.612, 18.009], [8.68, 7.792, 12.878], [8.959, 6.368, 17.601], [7.277, 10.387, 19.111], [9.334, 6.05, 14.832], [10.429, 3.408, 15.723], [1.387, 5.621, 16.247], [7.786, 10.271, 17.42], [4.495, 5.945, 15.977], [8.74, 9.344, 17.087], [4.277, 9.185, 14.145], [5.392, 10.576, 14.37], [10.494, 2.756, 19.285], [8.707, 8.704, 15.913], [5.319, 0.989, 15.379], [2.924, 4.639, 11.086], [6.847, 2.886, 17.837], [7.962, 0.771, 12.447]]}, "run_times": ["melt and quench of 2 cells with the learned potential PET-MAD, 64 runs (168 atoms): 3,073 to 8,856 s each on 4 vCPUs (AMD EPYC, Intel Xeon).", "r²SCAN relaxation, 128 runs (168 atoms): 133 to 904 s each on 16 vCPUs (AMD EPYC, Intel Xeon).", "HSE06 single point, 4 runs (168 atoms): 426 to 1,150 s each on 16 vCPUs (AMD EPYC, Intel Xeon)."]}